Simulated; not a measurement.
{"material": "amorphous Si₇₅B₂₅ oxynitride with 47% N", "nominal_atomic_percent": {"B": 9.93, "N": 28.34, "O": 31.95, "Si": 29.78}, "how_its_cells_were_made": "The learned potential PET-MAD-S 1.6 cooled 6 melts of about 98 atoms (starting temperature 4100 to 4500 K) at 110 to 120 K/ps, with its pressure corrected to DFT's, to 45% of their starting temperature, and then to 300 K in a few ps. VASP, in r²SCAN+rVV10 without spin, then relaxed each glass's atoms and volume at 0 K. Springs kept the hot anions from pairing. So fast a quench leaves more disorder than a real glass has, and the composition may really crystallise or unmix.", "caution": "Some of these results are doubtful; see the notes after them.", "cell": "Number 2 of 6. One cell's values scatter about the glass's.", "atoms_in_the_cell": {"B": 10, "N": 28, "O": 33, "Si": 30}, "structure": {"method": "A learned potential's quench, last relaxed in r²SCAN+rVV10 by our DFT code.", "cubic_cell_side_angstrom": 10.807, "positions_angstrom": {"B": [[7.53, 2.73, 7.58], [8.49, 0.51, 6.96], [9.55, 2.68, 6.3], [3.64, 7.14, 4.67], [1.54, 3.89, 2.24], [8.21, 5.22, 3.81], [4.72, 8.71, 9.33], [6.78, 1.56, 8.88], [4.38, 2.96, 5.49], [2.67, 10.44, 0.55]], "N": [[8.16, 7.74, 0.82], [1.65, 7.34, 1.35], [6.27, 0.8, 10.02], [3.78, 0.57, 0.52], [6.55, 3.01, 8.64], [9.31, 4.29, 3.4], [5.56, 2.59, 4.79], [8.57, 10.24, 0.27], [1.98, 5.99, 9.82], [10.59, 8.76, 1.83], [10.66, 5.89, 5.33], [7.53, 1.25, 7.72], [3.81, 1.77, 6.03], [9.65, 1.28, 6.54], [1.55, 4.22, 3.64], [4.03, 1.95, 8.84], [4.18, 6.01, 0.3], [5.97, 10.31, 1.81], [10.24, 6.1, 0.11], [4.25, 4.84, 8.4], [8.15, 8.7, 8.87], [10.4, 10.53, 8.59], [2.71, 9.81, 1.84], [3.83, 4.32, 5.47], [4.59, 4.15, 2.78], [2.5, 4.51, 1.36], [4.02, 7.86, 5.65], [1.6, 0.92, 7.92]], "O": [[7.96, 4.91, 1.24], [2.23, 5.91, 6.86], [10.56, 3.26, 5.59], [6.13, 8.73, 4.19], [0.14, 3.81, 9.9], [9.19, 2.68, 0.86], [1.87, 10.16, 10.29], [7.51, 6.22, 9.85], [5.01, 10.37, 5.93], [6.32, 8.37, 6.9], [6.93, 4.84, 4.0], [6.66, 0.45, 4.31], [0.43, 1.36, 10.57], [0.77, 10.37, 5.78], [8.67, 7.35, 6.52], [2.26, 3.38, 7.44], [0.82, 7.96, 6.61], [4.32, 9.98, 9.06], [10.58, 8.52, 10.07], [3.23, 6.34, 3.73], [7.1, 2.81, 2.45], [8.45, 6.56, 3.95], [8.3, 9.68, 2.94], [5.84, 8.53, 10.16], [4.04, 7.62, 8.88], [8.44, 3.39, 6.8], [0.63, 3.03, 1.73], [8.44, 10.0, 6.6], [1.65, 8.62, 4.0], [4.95, 3.51, 0.01], [10.72, 5.8, 8.1], [4.19, 0.56, 3.53], [10.02, 8.51, 4.67]], "Si": [[0.68, 6.34, 6.77], [6.94, 10.69, 0.44], [10.72, 2.76, 0.31], [3.27, 4.68, 3.89], [7.88, 8.59, 7.19], [0.14, 7.63, 0.56], [4.23, 10.73, 2.07], [2.94, 1.89, 7.48], [2.48, 6.07, 0.68], [5.35, 8.83, 5.66], [7.3, 7.83, 10.08], [9.42, 7.08, 5.11], [1.48, 8.71, 2.38], [6.06, 3.54, 3.51], [6.78, 9.98, 3.37], [5.09, 0.89, 4.94], [4.53, 0.64, 9.8], [9.43, 9.56, 9.58], [0.67, 8.87, 5.27], [8.95, 9.1, 1.6], [0.96, 0.37, 9.41], [0.2, 0.37, 7.06], [4.97, 3.43, 9.16], [8.49, 3.57, 2.02], [8.53, 6.11, 0.36], [3.18, 4.64, 7.02], [4.22, 4.45, 1.12], [10.76, 4.39, 4.44], [3.7, 6.12, 9.43], [0.39, 5.4, 9.61]]}}, "density": {"method": "The volume that VASP's r²SCAN+rVV10 gave after the learned potential's quench.", "known_error": "It was 4% from the measured density (root mean square) in 45 oxide glasses and dense films.", "g_per_cm3": 2.46}, "thermal_conductivity": {"method": "Calculated by the harmonic theory of Allen and Feldman, in r²SCAN+rVV10 without spin, by our plane-wave PAW DFT code. That relaxed the cell's atoms again at its volume, to 0.003 eV/Å, and found its force constants by perturbation theory, at 500 eV and Γ. They were interpolated to 4×4×4 wavevectors, with the long-ranged forces of the Born charges. A mode's diffusivity sums its couplings to the others by the heat flux, and we gave that sum's delta function a Gaussian's standard deviation of 1.8 meV, which is four spacings of the lower half of the modes. The modes have Bose–Einstein statistics, and the structure is frozen at every temperature. Anharmonicity, the long free paths of sound waves, any electrons' heat and a film's interfaces are left out.", "known_error": "It usually reads low, and it failed its check on films. For about 55 bulk oxide glasses at room temperature, it gave a median 0.8 of the measured value, and 0.65 to 1.1 for eight in ten. About a quarter of those were measured as diffusivities, which we multiplied by our own heat capacities. For 19 oxide and nitride films the median was 0.8 too, but that range was 0.5 to 1.6, and it predicted the changes between one laboratory's films no better than assuming none. In–Zn and In–Ga–Zn oxides read 0.45 to 0.75, and no oxide of Hf or Zr could be checked. Other temperatures are nearly unchecked, and the cold values can be much lower still, as Si₃N₄'s was at 100 K.", "at_300_k_w_per_m_k": 0.926, "along_x_y_and_z_at_300_k_w_per_m_k": [0.944, 0.875, 0.96], "by_temperature_w_per_m_k": {"100 K": 0.4, "150 K": 0.593, "200 K": 0.736, "250 K": 0.844, "300 K": 0.926, "400 K": 1.04, "500 K": 1.11, "600 K": 1.16}}, "dielectric_response": {"method": "Perturbation theory in r²SCAN+rVV10 by our DFT code, on a shifted 2×2×2 mesh, with the ions' part from the harmonic modes at Γ. One soft mode can dominate that part in a cell.", "known_error": "These weren't themselves checked against measurements. In 356 oxide cells both constants were a median 2% above those of a method in VASP, whose static constant erred by about 25% against measured oxides. That one was 1.6 to 1.8 times too high for five of nine films with much La or Zr, and only 0.4 to 0.6 of the four highest measured constants, those of Nb₂O₅, SrTa₂O₆, LaLuO₃ and a bismuth borate.", "electronic_dielectric_constant": 2.85, "static_dielectric_constant": 5.15, "mean_born_charges_e": {"B": 2.0, "N": -2.08, "O": -1.76, "Si": 3.2}}, "notes_on_the_results": {"caution": ["In this cell, as last relaxed in r²SCAN+rVV10 by our DFT code, boron has only two neighbours within 2 Å at 1 of 10 sites. The learned potential's fast quench often leaves such atoms, which a real glass needn't have. In r²SCAN+rVV10, cells with them typically have a harmonic mode at 1,800 to 2,100 cm⁻¹, which cells without them lack."]}, "run_times": ["r²SCAN+rVV10 relaxation, perturbation theory with a field and Allen–Feldman sums in our DFT code (101 atoms): 370 s on 16 vCPUs (AMD EPYC)."]}